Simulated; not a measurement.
{"formula": "Sr3NiP2", "space_group": "Pnma", "property": "electric field gradients and quadrupole couplings", "method": {"name": "r²SCAN+rVV10", "program": "our DFT code", "known_error": "In our tests on 74 crystals, 83 quadrupole couplings of various elements lay typically 10% from the measured ones, and within 25% four times in five, though small ones can be far off."}, "notes": ["The gradients are for atoms at rest. Vzz is the tensor's principal value of largest size. A coupling is the size of eQVzz/h, for the isotope's tabulated quadrupole moment Q (Stone, IAEA, INDC(NDS)-0833, 2021). A site's number counts its element's sites in the structure's order.", "The gradient at Ni is less sure than the known error says. In our repeats of gradients over 0.3 × 10²¹ V/m² that passed our other checks, our DFT code's and VASP's sizes differed by over a quarter at 17 of 48 sites of Ni and 12 of 44 of Ir, against 4% of all others."], "caution": "The crystal's structure or ground state is in some doubt; see the notes after the results.", "structure": {"cell": {"a": 11.722, "b": 4.246, "c": 11.942}, "sites": [["Sr", "4c", 0.061, 0.25, 0.1228], ["Sr", "4c", 0.2071, 0.25, 0.8039], ["Sr", "4c", 0.3809, 0.25, 0.0538], ["Ni", "4c", 0.1258, 0.25, 0.3613], ["P", "4c", 0.2983, 0.25, 0.4817], ["P", "4c", 0.4634, 0.25, 0.8166]], "relaxed_in": "r²SCAN+rVV10", "starting_structure": "a calculated one from the Alexandria database"}, "values": {"sites": {"Sr1": {"Vzz_1e21_V_per_m2": 5.06, "asymmetry": 0.72, "isotope": "87Sr", "quadrupole_coupling_size_MHz": 37.4, "highest_NQR_line_MHz": 5.95}, "Sr2": {"Vzz_1e21_V_per_m2": -6.74, "asymmetry": 0.42, "isotope": "87Sr", "quadrupole_coupling_size_MHz": 49.7, "highest_NQR_line_MHz": 8.17}, "Sr3": {"Vzz_1e21_V_per_m2": 8.45, "asymmetry": 0.3, "isotope": "87Sr", "quadrupole_coupling_size_MHz": 62.3, "highest_NQR_line_MHz": 10.3}, "Ni": {"Vzz_1e21_V_per_m2": 14.1, "asymmetry": 0.23, "Vzz_axis": "at 87° to its shortest bond (to P)", "isotope": "61Ni", "quadrupole_coupling_size_MHz": 55.1, "highest_NQR_line_MHz": 27.8}, "P1": {"Vzz_1e21_V_per_m2": -3.98, "asymmetry": 0.18}, "P2": {"Vzz_1e21_V_per_m2": 2.5, "asymmetry": 0.16}}}, "ground_state": {"method": "r²SCAN+rVV10", "program": "our DFT code", "energy_above_hull_meV_per_atom": 81, "magnetic_order": "none"}, "notes_on_the_results": {"notes": ["By Löwdin's projections, Ni's d orbitals hold 8.97 electrons, and dxy + dx²−y² − (dxz + dyz)/2 − dz² is +0.05, with z along the axis of Vzz. These counts move charge from anions to cations, so they compare only between sites with like neighbours, and to about 0.03 electron. A positive imbalance makes Vzz more positive, but uneven p orbitals, which aren't counted, often outweigh it.", "The remaining notes are on the crystal's structure and ground state.", "In r²SCAN+rVV10, a gap as narrow as this crystal's is often half the real one, or less."]}, "run_times": {"this_property": ["Our DFT code, r²SCAN+rVV10 single point with electric field gradients, 2 runs (24 atoms): 19 s (144 k-points) and 33 s (320 k-points) on 16 vCPUs (AMD EPYC).", "Our DFT code, r²SCAN+rVV10 single point (24 atoms, 144 k-points): 49 s on 16 vCPUs (Intel Xeon).", "Together these used 27 vCPU-minutes."]}}